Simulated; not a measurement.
{"material": "amorphous Sc₁O₀.₉₁N₀.₃₉ on Ge", "family": "amorphous insulators on silicon, germanium and other cubic channels", "design": {"channel": "Ge", "host": "Sc", "guest": null, "share": 0.4, "nitrogen": 0.3}, "what": "one periodic stack of amorphous Sc₁O₀.₉₁N₀.₃₉ and Ge(001), with two interfaces", "formula": "Sc59Ge88N27O64", "method": "A stack is periodic, with two abrupt interfaces on Ge(001), and has no native oxide, interlayer, hydrogen or fixed charge. The insulator has just enough extra anions to take the electrons of the faces' cut bonds. The insulator was melted and quenched between the faces by the learned potential PET-MAD, with every mass set to 25 u, under restraints that keep the channel whole, its back bonds free of anions, the anions apart and the film unpolarised. Then r²SCAN relaxed it for up to about eight steps at one k-point, with the channel's inner planes held, and lined up the two sides by the potentials at their atoms. The insulator's edges are medians over 6 cells of the glass alone, which PET-MAD quenched and r²SCAN relaxed. They are from PBE0 with 1/ε∞ of exact exchange, in one snapshot of PET-MAD's zero-point and 300 K vibrations. The channel's edges are HSE06's at r²SCAN's lattice, with the valence edge raised as spin–orbit coupling raises r²SCAN's. The code is our DFT code, but for the channel's lattice and spin–orbit shift and the glass's ε∞, which are VASP's.", "check_against_measurements": {"summary": "This method failed its check, against internal photoemission from one group on 12 channels and photoemission from seven groups on silicon. Between channels, a change in the insulator's conduction edge over the channel's valence edge was 0.68 eV off (root mean square), where 0.5 was allowed and predicting no change gives 0.70. A change of insulator was 0.69 eV off for electrons, against 0.64, and 0.87 for holes, against 0.92. Without silica, both were about twice as far off as predicting no change. Against internal photoemission, the conduction edges of insulators other than silica lay 0.5 eV too low on silicon, on average, and 0.5 eV too high on germanium. Barriers for holes were 0.7 eV too high on average, and Al₂O₃'s and HfO₂'s on silicon 0.9 to 2.3 eV too high. Nine of the alloy channels weren't compared, SiGe among them. The channel's gap, which the barrier for electrons subtracts, is unchecked, as are the density, the permittivity and the bonds.", "properties": {}}, "caveats": ["The potential feels no long-range field, and it sets where the ions near the interface end up, and so the interface's dipole. Melting eight pairs again in r²SCAN moved their mean barriers by up to 0.7 eV, and the standard errors leave that out.", "A stack has a gap if r²SCAN gives it over 0.3 eV at its one k-point. The others are averaged in, and the mean is unsound if they are the majority.", "By our own rule, a cell is partly crystallised if its cations' strongest Bragg peak is over half a perfect crystal's. Glassy ones have 0.15 to 0.4 of it, and some lie between.", "The hybrid's gaps of these glasses can miss those of real films by about 2 eV either way. Silica's is 9.9 eV against a measured 8.9 (Afanas'ev and Stesmans, 2000)."], "this_stack": {"electron_barrier_ev": 2.302, "hole_barrier_ev": 1.048, "r2scan_gap_at_one_k_point_ev": 0.037}, "mean_of_all_stacks": {"electron_barrier_ev": 1.969, "hole_barrier_ev": 1.381, "percent_with_a_gap": 60.0}, "partly_crystallised": false, "strongest_bragg_peak_of_the_cations": 0.348, "mean_atom_of_the_channel_faces": {"bonds_to_insulator_anions": 1.75, "bonds_to_insulator_cations": 0.062, "bonds_along_the_face": 0.25, "share_with_under_four_bonds": 0.125}, "largest_force_left_ev_angstrom": 0.042, "quench_ps": 14.1, "structure_from_learned_potential": {"lattice_angstrom": [[11.361, 0.0, 0.0], [0.0, 11.361, 0.0], [0.0, 0.0, 31.17]], "sites_fractional": [["Ge", 0.954, 0.9697, 0.4653], ["Ge", 0.2629, 0.2664, 0.46], ["Ge", 0.9298, 0.4913, 0.4707], ["Ge", 0.3098, 0.7776, 0.4566], ["Ge", 0.4607, 0.9535, 0.4436], ["Ge", 0.7572, 0.2626, 0.454], ["Ge", 0.5783, 0.559, 0.4632], ["Ge", 0.7453, 0.7845, 0.4487], ["Ge", 0.1133, 0.3913, 0.4199], ["Ge", 0.3725, 0.1309, 0.4117], ["Ge", 0.1244, 0.8704, 0.4201], ["Ge", 0.3941, 0.6182, 0.4135], ["Ge", 0.6337, 0.3923, 0.4103], ["Ge", 0.8763, 0.1201, 0.4121], ["Ge", 0.6182, 0.8807, 0.398], ["Ge", 0.8694, 0.6322, 0.4118], ["Ge", 0.0047, 0.2548, 0.3687], ["Ge", 0.2436, 0.001, 0.3679], ["Ge", 0.0061, 0.7495, 0.3678], ["Ge", 0.2494, 0.4984, 0.3688], ["Ge", 0.5036, 0.2557, 0.3669], ["Ge", 0.7543, 0.0074, 0.3621], ["Ge", 0.4972, 0.7421, 0.3611], ["Ge", 0.7558, 0.5069, 0.3629], ["Ge", 0.125, 0.125, 0.3189], ["Ge", 0.375, 0.375, 0.3189], ["Ge", 0.125, 0.625, 0.3189], ["Ge", 0.375, 0.875, 0.3189], ["Ge", 0.625, 0.125, 0.3189], ["Ge", 0.875, 0.375, 0.3189], ["Ge", 0.625, 0.625, 0.3189], ["Ge", 0.875, 0.875, 0.3189], ["Ge", 0.0, 0.0, 0.2734], ["Ge", 0.25, 0.25, 0.2734], ["Ge", 0.0, 0.5, 0.2734], ["Ge", 0.25, 0.75, 0.2734], ["Ge", 0.5, 0.0, 0.2734], ["Ge", 0.75, 0.25, 0.2734], ["Ge", 0.5, 0.5, 0.2734], ["Ge", 0.75, 0.75, 0.2734], ["Ge", 0.125, 0.375, 0.2278], ["Ge", 0.375, 0.125, 0.2278], ["Ge", 0.125, 0.875, 0.2278], ["Ge", 0.375, 0.625, 0.2278], ["Ge", 0.625, 0.375, 0.2278], ["Ge", 0.875, 0.125, 0.2278], ["Ge", 0.625, 0.875, 0.2278], ["Ge", 0.875, 0.625, 0.2278], ["Ge", 0.0, 0.25, 0.1822], ["Ge", 0.25, 0.0, 0.1822], ["Ge", 0.0, 0.75, 0.1822], ["Ge", 0.25, 0.5, 0.1822], ["Ge", 0.5, 0.25, 0.1822], ["Ge", 0.75, 0.0, 0.1822], ["Ge", 0.5, 0.75, 0.1822], ["Ge", 0.75, 0.5, 0.1822], ["Ge", 0.125, 0.125, 0.1367], ["Ge", 0.375, 0.375, 0.1367], ["Ge", 0.125, 0.625, 0.1367], ["Ge", 0.375, 0.875, 0.1367], ["Ge", 0.625, 0.125, 0.1367], ["Ge", 0.875, 0.375, 0.1367], ["Ge", 0.625, 0.625, 0.1367], ["Ge", 0.875, 0.875, 0.1367], ["Ge", 0.9975, 0.0063, 0.0885], ["Ge", 0.2419, 0.2627, 0.0898], ["Ge", 0.0004, 0.5041, 0.0915], ["Ge", 0.2501, 0.7472, 0.091], ["Ge", 0.5017, 0.0032, 0.0875], ["Ge", 0.7657, 0.2323, 0.0924], ["Ge", 0.4973, 0.4996, 0.0886], ["Ge", 0.7499, 0.7491, 0.0894], ["Ge", 0.1237, 0.3974, 0.0403], ["Ge", 0.3669, 0.1363, 0.0464], ["Ge", 0.1234, 0.8711, 0.0476], ["Ge", 0.3529, 0.618, 0.0404], ["Ge", 0.6446, 0.3663, 0.0533], ["Ge", 0.868, 0.112, 0.0351], ["Ge", 0.638, 0.8767, 0.0392], ["Ge", 0.8766, 0.6227, 0.0446], ["Ge", 0.9707, 0.296, 0.9994], ["Ge", 0.2529, 0.996, 0.0024], ["Ge", 0.0003, 0.7505, 0.999], ["Ge", 0.1909, 0.557, 0.9821], ["Ge", 0.5172, 0.2495, 0.0072], ["Ge", 0.768, 0.8982, 0.9721], ["Ge", 0.5115, 0.7261, 0.0038], ["Ge", 0.8038, 0.4445, 0.0072], ["N", 0.9103, 0.8356, 0.9604], ["Sc", 0.8454, 0.6336, 0.8383], ["Sc", 0.1541, 0.3391, 0.8999], ["Sc", 0.1426, 0.0305, 0.6447], ["O", 0.0447, 0.3198, 0.6769], ["N", 0.5845, 0.7273, 0.5707], ["O", 0.3716, 0.9611, 0.966], ["O", 0.2175, 0.4909, 0.6987], ["Sc", 0.0229, 0.4976, 0.7025], ["Sc", 0.6439, 0.4708, 0.8557], ["O", 0.4148, 0.1445, 0.897], ["Sc", 0.3514, 0.5338, 0.8825], ["O", 0.3427, 0.9298, 0.554], ["Sc", 0.0134, 0.2498, 0.5289], ["O", 0.2675, 0.3573, 0.6268], ["Sc", 0.8769, 0.0103, 0.7825], ["O", 0.5801, 0.1212, 0.7343], ["O", 0.4801, 0.904, 0.6374], ["O", 0.4408, 0.9101, 0.886], ["O", 0.9083, 0.7894, 0.6776], ["O", 0.8851, 0.6466, 0.7769], ["Sc", 0.0249, 0.5096, 0.5693], ["Sc", 0.4741, 0.0156, 0.779], ["Sc", 0.9348, 0.3271, 0.8118], ["O", 0.4904, 0.1849, 0.8087], ["Sc", 0.3316, 0.839, 0.8321], ["O", 0.4052, 0.4475, 0.5646], ["N", 0.9629, 0.0519, 0.638], ["O", 0.8725, 0.1063, 0.7267], ["Sc", 0.4609, 0.369, 0.7546], ["Sc", 0.1015, 0.0331, 0.8357], ["Sc", 0.6987, 0.1437, 0.6117], ["O", 0.6385, 0.3799, 0.7125], ["Sc", 0.3458, 0.8588, 0.674], ["Sc", 0.8592, 0.9674, 0.6832], ["O", 0.24, 0.7971, 0.776], ["Sc", 0.5437, 0.7596, 0.8869], ["O", 0.7991, 0.8918, 0.7451], ["Sc", 0.0172, 0.2154, 0.7334], ["Sc", 0.5169, 0.0121, 0.932], ["Sc", 0.0663, 0.7303, 0.7875], ["O", 0.6508, 0.6287, 0.7479], ["O", 0.2032, 0.1789, 0.5023], ["Sc", 0.7934, 0.0276, 0.8835], ["O", 0.4752, 0.3693, 0.9723], ["N", 0.8189, 0.8935, 0.4857], ["O", 0.9911, 0.7239, 0.8517], ["Sc", 0.4388, 0.0414, 0.5948], ["O", 0.382, 0.9816, 0.7252], ["Sc", 0.2527, 0.2877, 0.5657], ["Sc", 0.3279, 0.1995, 0.8321], ["Sc", 0.7816, 0.4067, 0.5492], ["N", 0.2917, 0.0304, 0.8095], ["Sc", 0.206, 0.9699, 0.7481], ["Sc", 0.6569, 0.2261, 0.8164], ["N", 0.5309, 0.4974, 0.6448], ["Sc", 0.2315, 0.313, 0.6913], ["O", 0.1358, 0.3906, 0.5312], ["N", 0.0112, 0.3044, 0.9422], ["O", 0.745, 0.0675, 0.8228], ["O", 0.5731, 0.1639, 0.963], ["Sc", 0.9512, 0.2375, 0.6299], ["O", 0.0882, 0.6676, 0.724], ["N", 0.3357, 0.7123, 0.5102], ["Sc", 0.2331, 0.7724, 0.5732], ["O", 0.4034, 0.7195, 0.7056], ["O", 0.7177, 0.9935, 0.6501], ["O", 0.8165, 0.0947, 0.5616], ["O", 0.061, 0.3866, 0.8507], ["N", 0.9345, 0.3417, 0.5757], ["O", 0.6115, 0.6054, 0.0126], ["O", 0.6807, 0.7235, 0.6686], ["N", 0.1098, 0.9046, 0.5843], ["O", 0.3, 0.3121, 0.7746], ["Sc", 0.29, 0.5264, 0.5233], ["O", 0.127, 0.1658, 0.5802], ["Sc", 0.6406, 0.8496, 0.6204], ["O", 0.257, 0.7252, 0.6361], ["O", 0.4081, 0.2898, 0.6945], ["O", 0.5073, 0.6873, 0.9459], ["O", 0.8296, 0.5293, 0.6934], ["N", 0.1653, 0.1573, 0.882], ["Sc", 0.0336, 0.8239, 0.9009], ["O", 0.8296, 0.4553, 0.8525], ["O", 0.5338, 0.165, 0.6364], ["O", 0.19, 0.8865, 0.8753], ["Sc", 0.5312, 0.6729, 0.7976], ["N", 0.6293, 0.3358, 0.5834], ["O", 0.6551, 0.2032, 0.4942], ["O", 0.2976, 0.3795, 0.8576], ["N", 0.1691, 0.9021, 0.6881], ["N", 0.7839, 0.2543, 0.655], ["O", 0.3169, 0.0711, 0.6417], ["Sc", 0.2778, 0.0184, 0.9063], ["N", 0.411, 0.6769, 0.8511], ["Sc", 0.0228, 0.1168, 0.9246], ["O", 0.785, 0.295, 0.7728], ["O", 0.5988, 0.4139, 0.7984], ["Sc", 0.6969, 0.0351, 0.5186], ["Sc", 0.7087, 0.4197, 0.6473], ["Sc", 0.7226, 0.2117, 0.7152], ["Sc", 0.5192, 0.3147, 0.5299], ["Sc", 0.9316, 0.9591, 0.582], ["O", 0.1669, 0.1438, 0.7145], ["O", 0.5464, 0.9572, 0.4917], ["Sc", 0.5619, 0.5471, 0.5823], ["N", 0.9656, 0.9821, 0.879], ["O", 0.183, 0.588, 0.7971], ["N", 0.8717, 0.34, 0.4853], ["N", 0.6667, 0.2892, 0.8775], ["O", 0.362, 0.3613, 0.488], ["Sc", 0.4592, 0.3356, 0.6261], ["O", 0.5993, 0.4759, 0.5121], ["Sc", 0.4482, 0.116, 0.6884], ["O", 0.7438, 0.4533, 0.9513], ["N", 0.6479, 0.6952, 0.4827], ["N", 0.0309, 0.5822, 0.6373], ["O", 0.4073, 0.2047, 0.564], ["N", 0.9027, 0.5648, 0.5212], ["Sc", 0.8272, 0.3326, 0.9102], ["Sc", 0.7607, 0.6898, 0.5456], ["Sc", 0.5421, 0.6209, 0.6935], ["N", 0.7579, 0.5492, 0.593], ["N", 0.1007, 0.6763, 0.9619], ["O", 0.6046, 0.998, 0.5715], ["N", 0.6651, 0.6575, 0.8481], ["O", 0.5094, 0.4677, 0.8993], ["Sc", 0.5747, 0.516, 0.9603], ["Sc", 0.1791, 0.0253, 0.5426], ["O", 0.9966, 0.1562, 0.7991], ["O", 0.4963, 0.8486, 0.7977], ["Sc", 0.175, 0.42, 0.8011], ["O", 0.8269, 0.8031, 0.5905], ["Sc", 0.7391, 0.4677, 0.7513], ["O", 0.0106, 0.0388, 0.5132], ["Sc", 0.8484, 0.6526, 0.6377], ["Sc", 0.2219, 0.5491, 0.6313], ["Sc", 0.4861, 0.8183, 0.5292], ["O", 0.4285, 0.5409, 0.7557], ["Sc", 0.7932, 0.729, 0.7273], ["O", 0.0415, 0.9235, 0.7833], ["Sc", 0.5164, 0.2809, 0.913], ["Sc", 0.0827, 0.7575, 0.6682], ["N", 0.189, 0.5946, 0.5683], ["N", 0.6792, 0.9239, 0.9249], ["Sc", 0.2746, 0.6337, 0.7416], ["N", 0.0251, 0.3853, 0.761], ["O", 0.8445, 0.1604, 0.918], ["O", 0.2427, 0.488, 0.9337], ["O", 0.1562, 0.0354, 0.9591]]}, "structure_after_r2scan": {"lattice_angstrom": [[11.361, 0.0, 0.0], [0.0, 11.361, 0.0], [0.0, 0.0, 31.17]], "sites_fractional": [["Ge", 0.9463, 0.9732, 0.4656], ["Ge", 0.2599, 0.2628, 0.4626], ["Ge", 0.9158, 0.4914, 0.4741], ["Ge", 0.3039, 0.773, 0.4592], ["Ge", 0.4554, 0.9446, 0.4442], ["Ge", 0.7502, 0.2584, 0.4562], ["Ge", 0.5769, 0.5509, 0.4653], ["Ge", 0.7437, 0.7807, 0.4497], ["Ge", 0.1146, 0.3842, 0.4178], ["Ge", 0.3706, 0.1273, 0.4123], ["Ge", 0.121, 0.871, 0.4203], ["Ge", 0.3894, 0.6164, 0.4135], ["Ge", 0.629, 0.3864, 0.4105], ["Ge", 0.8699, 0.1207, 0.4114], ["Ge", 0.6157, 0.8769, 0.3979], ["Ge", 0.8715, 0.6296, 0.4109], ["Ge", 0.0015, 0.2524, 0.368], ["Ge", 0.2423, 0.9989, 0.368], ["Ge", 0.0063, 0.7507, 0.3675], ["Ge", 0.2482, 0.4963, 0.3683], ["Ge", 0.4993, 0.2529, 0.367], ["Ge", 0.7517, 0.0045, 0.3622], ["Ge", 0.4944, 0.7387, 0.3614], ["Ge", 0.7529, 0.5037, 0.3639], ["Ge", 0.125, 0.125, 0.3189], ["Ge", 0.375, 0.375, 0.3189], ["Ge", 0.125, 0.625, 0.3189], ["Ge", 0.375, 0.875, 0.3189], ["Ge", 0.625, 0.125, 0.3189], ["Ge", 0.875, 0.375, 0.3189], ["Ge", 0.625, 0.625, 0.3189], ["Ge", 0.875, 0.875, 0.3189], ["Ge", 0.0, 0.0, 0.2734], ["Ge", 0.25, 0.25, 0.2734], ["Ge", 0.0, 0.5, 0.2734], ["Ge", 0.25, 0.75, 0.2734], ["Ge", 0.5, 0.0, 0.2734], ["Ge", 0.75, 0.25, 0.2734], ["Ge", 0.5, 0.5, 0.2734], ["Ge", 0.75, 0.75, 0.2734], ["Ge", 0.125, 0.375, 0.2278], ["Ge", 0.375, 0.125, 0.2278], ["Ge", 0.125, 0.875, 0.2278], ["Ge", 0.375, 0.625, 0.2278], ["Ge", 0.625, 0.375, 0.2278], ["Ge", 0.875, 0.125, 0.2278], ["Ge", 0.625, 0.875, 0.2278], ["Ge", 0.875, 0.625, 0.2278], ["Ge", 0.0, 0.25, 0.1822], ["Ge", 0.25, 0.0, 0.1822], ["Ge", 0.0, 0.75, 0.1822], ["Ge", 0.25, 0.5, 0.1822], ["Ge", 0.5, 0.25, 0.1822], ["Ge", 0.75, 0.0, 0.1822], ["Ge", 0.5, 0.75, 0.1822], ["Ge", 0.75, 0.5, 0.1822], ["Ge", 0.125, 0.125, 0.1367], ["Ge", 0.375, 0.375, 0.1367], ["Ge", 0.125, 0.625, 0.1367], ["Ge", 0.375, 0.875, 0.1367], ["Ge", 0.625, 0.125, 0.1367], ["Ge", 0.875, 0.375, 0.1367], ["Ge", 0.625, 0.625, 0.1367], ["Ge", 0.875, 0.875, 0.1367], ["Ge", 0.999, 0.0034, 0.0897], ["Ge", 0.2418, 0.2615, 0.0908], ["Ge", 0.9998, 0.5034, 0.0918], ["Ge", 0.2484, 0.7479, 0.0914], ["Ge", 0.4996, 0.0046, 0.0884], ["Ge", 0.7627, 0.2351, 0.0934], ["Ge", 0.4947, 0.5014, 0.089], ["Ge", 0.7473, 0.7502, 0.09], ["Ge", 0.1228, 0.3931, 0.0414], ["Ge", 0.3635, 0.1345, 0.0471], ["Ge", 0.1201, 0.869, 0.0475], ["Ge", 0.3508, 0.6197, 0.0405], ["Ge", 0.6383, 0.3669, 0.0544], ["Ge", 0.8783, 0.1235, 0.0392], ["Ge", 0.6354, 0.88, 0.0404], ["Ge", 0.8718, 0.6218, 0.046], ["Ge", 0.9623, 0.3042, 0.9998], ["Ge", 0.2461, 0.9971, 0.0035], ["Ge", 0.9954, 0.7466, 0.0005], ["Ge", 0.1885, 0.5533, 0.9836], ["Ge", 0.5115, 0.2495, 0.009], ["Ge", 0.7609, 0.8936, 0.9719], ["Ge", 0.5122, 0.726, 0.0062], ["Ge", 0.7934, 0.4471, 0.0088], ["N", 0.9028, 0.8299, 0.9619], ["Sc", 0.8359, 0.6239, 0.8397], ["Sc", 0.1459, 0.3373, 0.9008], ["Sc", 0.1341, 0.0433, 0.6576], ["O", 0.0365, 0.3134, 0.6795], ["N", 0.5716, 0.7199, 0.5707], ["O", 0.3631, 0.9616, 0.9672], ["O", 0.2046, 0.4921, 0.7025], ["Sc", 0.0096, 0.4938, 0.7051], ["Sc", 0.6325, 0.47, 0.8588], ["O", 0.4061, 0.1429, 0.8975], ["Sc", 0.3392, 0.5325, 0.882], ["O", 0.3233, 0.9291, 0.5574], ["Sc", 0.0076, 0.2487, 0.5295], ["O", 0.2582, 0.3553, 0.6317], ["Sc", 0.8662, 0.004, 0.7858], ["O", 0.5735, 0.1108, 0.7352], ["O", 0.4695, 0.8965, 0.638], ["O", 0.4313, 0.9093, 0.8879], ["O", 0.8952, 0.7858, 0.6784], ["O", 0.8564, 0.6125, 0.7775], ["Sc", 0.0149, 0.505, 0.5726], ["Sc", 0.468, 0.0129, 0.7803], ["Sc", 0.9264, 0.3241, 0.8137], ["O", 0.4797, 0.1922, 0.8066], ["Sc", 0.3249, 0.8387, 0.8351], ["O", 0.3961, 0.4395, 0.5659], ["N", 0.9564, 0.0474, 0.6433], ["O", 0.8573, 0.1001, 0.7308], ["Sc", 0.4556, 0.3643, 0.7566], ["Sc", 0.0911, 0.0331, 0.8371], ["Sc", 0.6876, 0.1419, 0.6136], ["O", 0.6265, 0.3755, 0.7154], ["Sc", 0.333, 0.8551, 0.6746], ["Sc", 0.8466, 0.963, 0.6867], ["O", 0.2327, 0.7935, 0.779], ["Sc", 0.5387, 0.7598, 0.8888], ["O", 0.7961, 0.8793, 0.7495], ["Sc", 0.0023, 0.2101, 0.7353], ["Sc", 0.5074, 0.0116, 0.9331], ["Sc", 0.0644, 0.7305, 0.7902], ["O", 0.6355, 0.6266, 0.749], ["O", 0.2007, 0.177, 0.5043], ["Sc", 0.782, 0.0292, 0.8851], ["O", 0.4648, 0.3692, 0.9751], ["N", 0.813, 0.8941, 0.4847], ["O", 0.9778, 0.7231, 0.8511], ["Sc", 0.4261, 0.0384, 0.5976], ["O", 0.3736, 0.975, 0.7277], ["Sc", 0.2398, 0.2851, 0.5717], ["Sc", 0.3195, 0.1984, 0.8322], ["Sc", 0.7698, 0.3988, 0.5523], ["N", 0.2849, 0.0281, 0.8123], ["Sc", 0.1999, 0.9632, 0.7518], ["Sc", 0.6474, 0.2269, 0.8187], ["N", 0.5178, 0.4919, 0.647], ["Sc", 0.223, 0.3146, 0.6993], ["O", 0.1296, 0.387, 0.5332], ["N", 0.0021, 0.3053, 0.9438], ["O", 0.7322, 0.0668, 0.8249], ["O", 0.5628, 0.1635, 0.9645], ["Sc", 0.9431, 0.2333, 0.6318], ["O", 0.0716, 0.6654, 0.7283], ["N", 0.3249, 0.7105, 0.5123], ["Sc", 0.2138, 0.769, 0.5737], ["O", 0.3875, 0.7144, 0.7066], ["O", 0.714, 0.9843, 0.6482], ["O", 0.8019, 0.0813, 0.5643], ["O", 0.0516, 0.3858, 0.8524], ["N", 0.9249, 0.336, 0.5771], ["O", 0.611, 0.6045, 0.014], ["O", 0.6682, 0.7172, 0.6705], ["N", 0.083, 0.8909, 0.5773], ["O", 0.2858, 0.3118, 0.7726], ["Sc", 0.2796, 0.5201, 0.5258], ["O", 0.1123, 0.1638, 0.5825], ["Sc", 0.6304, 0.8411, 0.6222], ["O", 0.2386, 0.7272, 0.6376], ["O", 0.399, 0.2828, 0.6971], ["O", 0.5047, 0.6904, 0.9486], ["O", 0.8169, 0.5247, 0.6943], ["N", 0.1548, 0.1554, 0.8839], ["Sc", 0.022, 0.8231, 0.9003], ["O", 0.8185, 0.4485, 0.8573], ["O", 0.5234, 0.1558, 0.6384], ["O", 0.1792, 0.8846, 0.8773], ["Sc", 0.5232, 0.6723, 0.7994], ["N", 0.6188, 0.3269, 0.5857], ["O", 0.6499, 0.1964, 0.4955], ["O", 0.2886, 0.3747, 0.8581], ["N", 0.1569, 0.8981, 0.6921], ["N", 0.774, 0.249, 0.6576], ["O", 0.3071, 0.0611, 0.6453], ["Sc", 0.2689, 0.0182, 0.9074], ["N", 0.4043, 0.6764, 0.8533], ["Sc", 0.0133, 0.1157, 0.9262], ["O", 0.776, 0.2948, 0.7757], ["O", 0.591, 0.4147, 0.8012], ["Sc", 0.6875, 0.0272, 0.5203], ["Sc", 0.6975, 0.4148, 0.6507], ["Sc", 0.7116, 0.2101, 0.7182], ["Sc", 0.5066, 0.3094, 0.5332], ["Sc", 0.9133, 0.9501, 0.5889], ["O", 0.1552, 0.1368, 0.7171], ["O", 0.5406, 0.944, 0.4918], ["Sc", 0.5494, 0.5409, 0.5844], ["N", 0.9535, 0.9808, 0.8803], ["O", 0.1769, 0.5866, 0.8016], ["N", 0.863, 0.3393, 0.4864], ["N", 0.6532, 0.2868, 0.8807], ["O", 0.3592, 0.3624, 0.4869], ["Sc", 0.4467, 0.3303, 0.63], ["O", 0.5936, 0.4684, 0.514], ["Sc", 0.4393, 0.1094, 0.6908], ["O", 0.7314, 0.4526, 0.9536], ["N", 0.6579, 0.6803, 0.4822], ["N", 0.0203, 0.5772, 0.6404], ["O", 0.3941, 0.2023, 0.5676], ["N", 0.8955, 0.5634, 0.5239], ["Sc", 0.8139, 0.3316, 0.912], ["Sc", 0.7484, 0.6812, 0.5482], ["Sc", 0.5279, 0.6164, 0.6955], ["N", 0.7459, 0.5424, 0.5949], ["N", 0.0941, 0.6692, 0.9641], ["O", 0.5843, 0.9849, 0.5703], ["N", 0.6575, 0.6552, 0.8501], ["O", 0.4966, 0.4686, 0.9017], ["Sc", 0.5625, 0.5158, 0.962], ["Sc", 0.1614, 0.0228, 0.545], ["O", 0.9849, 0.1534, 0.8017], ["O", 0.4893, 0.8476, 0.8006], ["Sc", 0.1654, 0.418, 0.8027], ["O", 0.8102, 0.7939, 0.5925], ["Sc", 0.7291, 0.469, 0.7549], ["O", 0.9999, 0.0551, 0.5097], ["Sc", 0.8371, 0.6459, 0.6398], ["Sc", 0.2108, 0.548, 0.635], ["Sc", 0.4698, 0.827, 0.5357], ["O", 0.4182, 0.5365, 0.7578], ["Sc", 0.7814, 0.7191, 0.7284], ["O", 0.035, 0.9214, 0.7865], ["Sc", 0.5017, 0.2815, 0.9151], ["Sc", 0.0697, 0.7544, 0.6718], ["N", 0.181, 0.5868, 0.5714], ["N", 0.6701, 0.9202, 0.9258], ["Sc", 0.2663, 0.6289, 0.7442], ["N", 0.0187, 0.3789, 0.7626], ["O", 0.8366, 0.1592, 0.9203], ["O", 0.2372, 0.4842, 0.9351], ["O", 0.1463, 0.0357, 0.9613]]}, "definitions": "The barrier for holes is the channel's valence edge less the insulator's, and that for electrons is the insulator's conduction edge less the channel's. By our own rule, the glass's valence edge passes over one filled level for every 20 anions, which in oxides usually puts it 0.2 to 0.7 eV under the highest, and with nitrogen can put it further. Its conduction edge passes over up to as many empty levels that are spread over fewer than ten atoms.", "run_times": ["r²SCAN and HSE06 on the channel's crystal in our DFT code (8 atoms): 44 s on 16 vCPUs (Intel Xeon).", "melt, quench and vibrations of the glass with PET-MAD, 6 runs (106 atoms): 2,208 to 2,354 s each on 4 vCPUs (AMD EPYC).", "r²SCAN relaxation of the glass in our DFT code, 6 runs (106 atoms): 88 to 335 s each on 16 vCPUs (AMD EPYC, Intel Xeon).", "levels of the glass in our DFT code, once with HSE06 and twice with dielectric-dependent PBE0, 6 runs (106 atoms): 229 to 548 s each on 16 vCPUs (AMD EPYC, Intel Xeon).", "melt and quench of the insulator on the channel with PET-MAD, 10 runs (238 atoms): 615 to 1,277 s each on 16 vCPUs (AMD EPYC, Intel Xeon).", "r²SCAN relaxation of the stack in our DFT code, 10 runs (238 atoms): 431 to 887 s each on 16 vCPUs (Intel Xeon)."]}